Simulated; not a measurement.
{"series": "Ions by the loss of tBu from M(tBu)2, in the gas", "what_changes": "the central atom, M", "about": "These values are gathered from the members' own records, and the series may have further members that aren't given here. A pair of members is compared in the methods that have both. The methods disagree on it if two put it in opposite orders, each by more than any stated margin, and it's otherwise too close to tell if one is within that margin. Signs are counted likewise. A percentage is null where the mean size is within the margin. Agreement between methods doesn't show that they're right.", "quantities": [{"quantity": "the threshold at 0 K of dissociative attachment, with the electron on what is lost, in eV", "methods_and_checks": ["A threshold is the least energy that an electron has to bring for the parts at rest, with no barrier or resonance calculated, and a negative one means that the step gives out energy. Single points in PySCF, in a triple-zeta basis with diffuse functions (quadruple zeta for CCSD(T)), on ωB97X-D3(BJ) structures, with a shared spin–orbit shift and, unless the value is vertical, zero-point energy. A member may never have been made. Each ion has the lowest form that any start reached. Other isomers weren't searched for, and may lie lower. Thresholds of attachment aren't checked against measurements."], "members": [{"member": "e⁻ + Mg(tBu)2 → Mg(tBu) + tBu⁻", "ωB97M-V": 2.1, "PBE0-D3(BJ)": 1.94, "r²SCAN-D4": 1.8, "B2GP-PLYP-D3(BJ)": 2.04}, {"member": "e⁻ + Zn(tBu)2 → Zn(tBu) + tBu⁻", "ωB97M-V": 2.52, "PBE0-D3(BJ)": 2.42, "r²SCAN-D4": 2.31, "B2GP-PLYP-D3(BJ)": 2.5}, {"member": "e⁻ + Al(tBu)2 → Al(tBu) + tBu⁻", "ωB97M-V": 1.37, "PBE0-D3(BJ)": 1.58, "r²SCAN-D4": 1.61, "B2GP-PLYP-D3(BJ)": 1.47, "CCSD(T)": 1.38}, {"member": "e⁻ + Ga(tBu)2 → Ga(tBu) + tBu⁻", "ωB97M-V": 1.09, "PBE0-D3(BJ)": 1.19, "r²SCAN-D4": 1.19, "B2GP-PLYP-D3(BJ)": 1.16}, {"member": "e⁻ + In(tBu)2 → In(tBu) + tBu⁻", "ωB97M-V": 0.86, "PBE0-D3(BJ)": 0.89, "r²SCAN-D4": 0.89, "B2GP-PLYP-D3(BJ)": 0.83}, {"member": "e⁻ + Se(tBu)2 → Se(tBu) + tBu⁻", "ωB97M-V": 2.47, "PBE0-D3(BJ)": 2.48, "r²SCAN-D4": 2.33, "B2GP-PLYP-D3(BJ)": 2.49, "CCSD(T)": 2.47}, {"member": "e⁻ + Te(tBu)2 → Te(tBu) + tBu⁻", "ωB97M-V": 2.03, "PBE0-D3(BJ)": 2.06, "r²SCAN-D4": 1.88, "B2GP-PLYP-D3(BJ)": 2.07, "CCSD(T)": 2.01}], "agreement": {"margin": 0.05, "all methods": {"on_each_member's_sign": {"agree": 7, "disagree": 0}, "on_each_pair's_order": {"agree": 19, "disagree": 1, "too_close_to_tell": 1}}, "PBE0-D3(BJ) against ωB97M-V": {"on_each_member's_sign": {"agree": 7, "disagree": 0}, "on_each_pair's_order": {"agree": 19, "disagree": 1, "too_close_to_tell": 1}, "mean_difference": 0.0171, "mean_absolute_difference_as_percent_of_the_mean_size": 5.1, "mean_absolute_difference_in_changes_between_members_as_percent_of_their_mean_size": 18.1}, "r²SCAN-D4 against ωB97M-V": {"on_each_member's_sign": {"agree": 7, "disagree": 0}, "on_each_pair's_order": {"agree": 19, "disagree": 1, "too_close_to_tell": 1}, "mean_difference": -0.0614, "mean_absolute_difference_as_percent_of_the_mean_size": 9.4, "mean_absolute_difference_in_changes_between_members_as_percent_of_their_mean_size": 28.6}, "B2GP-PLYP-D3(BJ) against ωB97M-V": {"on_each_member's_sign": {"agree": 7, "disagree": 0}, "on_each_pair's_order": {"agree": 19, "disagree": 0, "too_close_to_tell": 2}, "mean_difference": 0.0171, "mean_absolute_difference_as_percent_of_the_mean_size": 2.7, "mean_absolute_difference_in_changes_between_members_as_percent_of_their_mean_size": 8.7}, "CCSD(T) against ωB97M-V": {"on_each_member's_sign": {"agree": 3, "disagree": 0}, "on_each_pair's_order": {"agree": 3, "disagree": 0}, "mean_difference": -0.00333, "mean_absolute_difference_as_percent_of_the_mean_size": 0.5, "mean_absolute_difference_in_changes_between_members_as_percent_of_their_mean_size": 2.7}}}, {"quantity": "the threshold at 0 K of dissociative ionisation, in eV", "methods_and_checks": ["A threshold is the least energy that an electron has to bring for the parts at rest, with no barrier or resonance calculated, and a negative one means that the step gives out energy. Single points in PySCF, in a triple-zeta basis with diffuse functions (quadruple zeta for CCSD(T)), on ωB97X-D3(BJ) structures, with a shared spin–orbit shift and, unless the value is vertical, zero-point energy. A member may never have been made. Each ion has the lowest form that any start reached. Other isomers weren't searched for, and may lie lower. The check that follows covers only the members that are marked as within it. On 16 measured thresholds of dissociative ionisation (of halomethanes, three hydrides and three carbonyls), ωB97M-V is off by a mean of 0.25 eV (2.1%), which passes the limit of 3% that was set beforehand, as do its trends."], "members": [{"member": "e⁻ + Mg(tBu)2 → Mg(tBu)⁺ + tBu + 2 e⁻", "ωB97M-V": 8.16, "PBE0-D3(BJ)": 7.97, "r²SCAN-D4": 7.86, "B2GP-PLYP-D3(BJ)": 8.06}, {"member": "e⁻ + Zn(tBu)2 → Zn(tBu)⁺ + tBu + 2 e⁻", "ωB97M-V": 8.98, "PBE0-D3(BJ)": 8.75, "r²SCAN-D4": 8.72, "B2GP-PLYP-D3(BJ)": 8.89}, {"member": "e⁻ + Al(tBu)2 → Al(tBu)⁺ + tBu + 2 e⁻", "ωB97M-V": 8.14, "PBE0-D3(BJ)": 8.17, "r²SCAN-D4": 8.15, "B2GP-PLYP-D3(BJ)": 8.25, "CCSD(T)": 8.48}, {"member": "e⁻ + Ga(tBu)2 → Ga(tBu)⁺ + tBu + 2 e⁻", "ωB97M-V": 7.74, "PBE0-D3(BJ)": 7.61, "r²SCAN-D4": 7.6, "B2GP-PLYP-D3(BJ)": 7.8}, {"member": "e⁻ + In(tBu)2 → In(tBu)⁺ + tBu + 2 e⁻", "ωB97M-V": 7.14, "PBE0-D3(BJ)": 6.92, "r²SCAN-D4": 6.88, "B2GP-PLYP-D3(BJ)": 7.04}, {"member": "e⁻ + Se(tBu)2 → Se(tBu)⁺ + tBu + 2 e⁻", "ωB97M-V": 10.74, "PBE0-D3(BJ)": 10.55, "r²SCAN-D4": 10.42, "B2GP-PLYP-D3(BJ)": 10.7, "CCSD(T)": 10.88}, {"member": "e⁻ + Te(tBu)2 → Te(tBu)⁺ + tBu + 2 e⁻", "ωB97M-V": 9.87, "PBE0-D3(BJ)": 9.7, "r²SCAN-D4": 9.52, "B2GP-PLYP-D3(BJ)": 9.83, "CCSD(T)": 9.96}], "agreement": {"margin": 0.05, "all methods": {"on_each_member's_sign": {"agree": 7, "disagree": 0}, "on_each_pair's_order": {"agree": 20, "disagree": 0, "too_close_to_tell": 1}}, "PBE0-D3(BJ) against ωB97M-V": {"on_each_member's_sign": {"agree": 7, "disagree": 0}, "on_each_pair's_order": {"agree": 20, "disagree": 0, "too_close_to_tell": 1}, "mean_difference": -0.157, "mean_absolute_difference_as_percent_of_the_mean_size": 1.9, "mean_absolute_difference_in_changes_between_members_as_percent_of_their_mean_size": 6.2}, "r²SCAN-D4 against ωB97M-V": {"on_each_member's_sign": {"agree": 7, "disagree": 0}, "on_each_pair's_order": {"agree": 20, "disagree": 0, "too_close_to_tell": 1}, "mean_difference": -0.231, "mean_absolute_difference_as_percent_of_the_mean_size": 2.7, "mean_absolute_difference_in_changes_between_members_as_percent_of_their_mean_size": 9.3}, "B2GP-PLYP-D3(BJ) against ωB97M-V": {"on_each_member's_sign": {"agree": 7, "disagree": 0}, "on_each_pair's_order": {"agree": 20, "disagree": 0, "too_close_to_tell": 1}, "mean_difference": -0.0286, "mean_absolute_difference_as_percent_of_the_mean_size": 0.9, "mean_absolute_difference_in_changes_between_members_as_percent_of_their_mean_size": 6.3}, "CCSD(T) against ωB97M-V": {"on_each_member's_sign": {"agree": 3, "disagree": 0}, "on_each_pair's_order": {"agree": 3, "disagree": 0}, "mean_difference": 0.19, "mean_absolute_difference_as_percent_of_the_mean_size": 2.0, "mean_absolute_difference_in_changes_between_members_as_percent_of_their_mean_size": 9.6}}}, {"quantity": "the threshold at 0 K of dissociative attachment, with the electron on what remains, in eV", "methods_and_checks": ["A threshold is the least energy that an electron has to bring for the parts at rest, with no barrier or resonance calculated, and a negative one means that the step gives out energy. Single points in PySCF, in a triple-zeta basis with diffuse functions (quadruple zeta for CCSD(T)), on ωB97X-D3(BJ) structures, with a shared spin–orbit shift and, unless the value is vertical, zero-point energy. A member may never have been made. Each ion has the lowest form that any start reached. Other isomers weren't searched for, and may lie lower. Thresholds of attachment aren't checked against measurements."], "members": [{"member": "e⁻ + Mg(tBu)2 → Mg(tBu)⁻ + tBu", "ωB97M-V": 0.97, "PBE0-D3(BJ)": 0.77, "r²SCAN-D4": 0.68, "B2GP-PLYP-D3(BJ)": 0.99}, {"member": "e⁻ + Zn(tBu)2 → Zn(tBu)⁻ + tBu", "ωB97M-V": 1.5, "PBE0-D3(BJ)": 1.37, "r²SCAN-D4": 1.3, "B2GP-PLYP-D3(BJ)": 1.53}, {"member": "e⁻ + In(tBu)2 → In(tBu)⁻ + tBu", "ωB97M-V": 0.45, "PBE0-D3(BJ)": 0.27, "r²SCAN-D4": 0.17, "B2GP-PLYP-D3(BJ)": 0.42}, {"member": "e⁻ + Se(tBu)2 → Se(tBu)⁻ + tBu", "ωB97M-V": 0.48, "PBE0-D3(BJ)": 0.42, "r²SCAN-D4": 0.24, "B2GP-PLYP-D3(BJ)": 0.5, "CCSD(T)": 0.51}, {"member": "e⁻ + Te(tBu)2 → Te(tBu)⁻ + tBu", "ωB97M-V": 0.13, "PBE0-D3(BJ)": 0.08, "r²SCAN-D4": -0.11, "B2GP-PLYP-D3(BJ)": 0.18, "CCSD(T)": 0.16}], "agreement": {"margin": 0.05, "all methods": {"on_each_member's_sign": {"agree": 4, "disagree": 1}, "on_each_pair's_order": {"agree": 9, "disagree": 0, "too_close_to_tell": 1}}, "PBE0-D3(BJ) against ωB97M-V": {"on_each_member's_sign": {"agree": 5, "disagree": 0}, "on_each_pair's_order": {"agree": 9, "disagree": 0, "too_close_to_tell": 1}, "mean_difference": -0.124, "mean_absolute_difference_as_percent_of_the_mean_size": 17.6, "mean_absolute_difference_in_changes_between_members_as_percent_of_their_mean_size": 12.9}, "r²SCAN-D4 against ωB97M-V": {"on_each_member's_sign": {"agree": 4, "disagree": 1}, "on_each_pair's_order": {"agree": 9, "disagree": 0, "too_close_to_tell": 1}, "mean_difference": -0.25, "mean_absolute_difference_as_percent_of_the_mean_size": 35.4, "mean_absolute_difference_in_changes_between_members_as_percent_of_their_mean_size": 6.7}, "B2GP-PLYP-D3(BJ) against ωB97M-V": {"on_each_member's_sign": {"agree": 5, "disagree": 0}, "on_each_pair's_order": {"agree": 9, "disagree": 0, "too_close_to_tell": 1}, "mean_difference": 0.018, "mean_absolute_difference_as_percent_of_the_mean_size": 4.2, "mean_absolute_difference_in_changes_between_members_as_percent_of_their_mean_size": 5.2}, "CCSD(T) against ωB97M-V": {"on_each_member's_sign": {"agree": 2, "disagree": 0}, "on_each_pair's_order": {"agree": 1, "disagree": 0}, "mean_difference": 0.03, "mean_absolute_difference_as_percent_of_the_mean_size": 9.8, "mean_absolute_difference_in_changes_between_members_as_percent_of_their_mean_size": 0.0}}}]}